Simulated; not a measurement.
{"material": "amorphous Zn₄₆Ga₃₅Sn₁₉ oxide", "nominal_atomic_percent": {"Ga": 14.8, "O": 57.72, "Sn": 8.03, "Zn": 19.45}, "how_its_cells_were_made": "The learned potential PET-MAD-S 1.6 cooled 6 melts of about 99 atoms (starting temperature 3000 to 3900 K) at 67 to 210 K/ps, with its pressure corrected to DFT's, to 45% of their starting temperature, and then to 300 K in a few ps. VASP, in r²SCAN+rVV10 without spin, then relaxed each glass's atoms and volume at 0 K. Springs kept the hot anions from pairing. So fast a quench leaves more disorder than a real glass has, and the composition may really crystallise or unmix.", "cell": "Number 6 of 6. One cell's values scatter about the glass's.", "atoms_in_the_cell": {"Ga": 14, "O": 56, "Sn": 8, "Zn": 19}, "structure": {"method": "A learned potential's quench, last relaxed in r²SCAN+rVV10 by our DFT code.", "cubic_cell_side_angstrom": 10.666, "positions_angstrom": {"Ga": [[7.17, 7.99, 6.93], [0.57, 4.74, 0.02], [5.09, 9.98, 7.51], [0.54, 5.29, 7.1], [9.28, 1.08, 7.75], [7.51, 6.6, 1.84], [8.96, 3.43, 0.73], [1.61, 7.96, 3.84], [8.52, 1.11, 3.03], [4.07, 0.55, 10.57], [4.75, 2.33, 5.2], [8.93, 6.12, 8.88], [7.19, 1.25, 10.58], [5.81, 9.13, 1.35]], "O": [[5.49, 3.76, 7.97], [0.66, 3.91, 5.78], [6.07, 9.18, 6.08], [8.79, 7.94, 8.31], [9.76, 1.97, 4.15], [8.74, 4.7, 4.3], [2.51, 1.33, 0.51], [9.13, 7.16, 2.51], [8.21, 0.35, 9.1], [7.14, 10.18, 0.66], [5.19, 0.39, 9.05], [1.05, 6.18, 4.16], [8.69, 7.81, 5.78], [1.52, 0.38, 3.23], [2.33, 7.37, 9.86], [0.6, 9.33, 8.31], [10.38, 6.17, 9.95], [2.34, 4.54, 0.22], [3.39, 9.38, 7.4], [4.79, 5.42, 10.62], [6.31, 8.53, 8.61], [1.17, 8.17, 2.08], [3.68, 6.78, 2.25], [1.68, 4.38, 8.22], [7.53, 3.0, 10.03], [1.72, 0.91, 5.88], [5.91, 3.76, 5.15], [5.77, 9.04, 3.18], [8.44, 1.79, 1.36], [4.18, 6.3, 7.95], [0.62, 8.99, 5.03], [6.83, 1.21, 3.69], [6.41, 6.37, 3.32], [3.96, 5.97, 5.01], [9.69, 8.88, 0.12], [5.07, 0.96, 6.36], [10.37, 3.21, 10.18], [6.58, 6.28, 6.46], [0.35, 1.6, 8.14], [5.44, 1.59, 0.6], [2.59, 3.8, 2.89], [9.57, 10.52, 6.35], [1.01, 7.03, 6.98], [3.4, 3.49, 5.99], [4.05, 1.43, 3.74], [2.86, 1.71, 8.41], [7.82, 4.79, 1.47], [9.37, 5.26, 7.3], [7.28, 5.53, 9.24], [10.48, 4.34, 1.74], [8.43, 2.54, 7.04], [4.15, 9.5, 0.69], [3.25, 8.66, 4.34], [5.39, 3.84, 2.14], [9.35, 10.16, 3.29], [6.76, 7.66, 0.54]], "Sn": [[10.29, 8.57, 6.75], [4.76, 7.41, 3.86], [4.96, 5.05, 6.52], [1.77, 2.66, 7.01], [10.12, 5.6, 3.15], [3.73, 4.87, 1.64], [0.09, 0.27, 4.63], [7.98, 9.1, 9.84]], "Zn": [[8.31, 5.91, 5.7], [5.45, 1.88, 2.46], [9.36, 3.22, 5.53], [3.01, 10.59, 4.48], [10.03, 8.94, 2.0], [2.33, 1.91, 2.43], [2.7, 7.7, 7.89], [6.29, 4.25, 0.19], [0.52, 8.07, 9.86], [1.94, 10.61, 7.72], [6.69, 4.43, 3.51], [2.77, 8.1, 0.94], [4.77, 2.04, 8.09], [1.24, 1.96, 9.9], [5.69, 6.71, 9.35], [3.09, 5.42, 9.33], [2.37, 4.67, 4.6], [7.44, 3.71, 8.18], [6.3, 10.36, 4.65]]}}, "density": {"method": "The volume that VASP's r²SCAN+rVV10 gave after the learned potential's quench.", "known_error": "It was 4% from the measured density (root mean square) in 45 oxide glasses and dense films.", "g_per_cm3": 5.56}, "thermal_conductivity": {"method": "Calculated by the harmonic theory of Allen and Feldman, in r²SCAN+rVV10 without spin, by our plane-wave PAW DFT code. That relaxed the cell's atoms again at its volume, to 0.003 eV/Å, and found its force constants by perturbation theory, at 500 eV and Γ. They were interpolated to 4×4×4 wavevectors, with the long-ranged forces of the Born charges. A mode's diffusivity sums its couplings to the others by the heat flux, and we gave that sum's delta function a Gaussian's standard deviation of 1 meV, which is four spacings of the lower half of the modes. The modes have Bose–Einstein statistics, and the structure is frozen at every temperature. Anharmonicity, the long free paths of sound waves, any electrons' heat and a film's interfaces are left out.", "known_error": "It usually reads low, and it failed its check on films. For about 55 bulk oxide glasses at room temperature, it gave a median 0.8 of the measured value, and 0.65 to 1.1 for eight in ten. About a quarter of those were measured as diffusivities, which we multiplied by our own heat capacities. For 19 oxide and nitride films the median was 0.8 too, but that range was 0.5 to 1.6, and it predicted the changes between one laboratory's films no better than assuming none. In–Zn and In–Ga–Zn oxides read 0.45 to 0.75, and no oxide of Hf or Zr could be checked. Other temperatures are nearly unchecked, and the cold values can be much lower still, as Si₃N₄'s was at 100 K.", "at_300_k_w_per_m_k": 0.789, "along_x_y_and_z_at_300_k_w_per_m_k": [0.777, 0.837, 0.754], "by_temperature_w_per_m_k": {"100 K": 0.47, "150 K": 0.602, "200 K": 0.689, "250 K": 0.748, "300 K": 0.789, "400 K": 0.84, "500 K": 0.868, "600 K": 0.884}}, "dielectric_response": {"method": "Perturbation theory in r²SCAN+rVV10 by our DFT code, on a shifted 2×2×2 mesh, with the ions' part from the harmonic modes at Γ. One soft mode can dominate that part in a cell.", "known_error": "These weren't themselves checked against measurements. In 356 oxide cells both constants were a median 2% above those of a method in VASP, whose static constant erred by about 25% against measured oxides. That one was 1.6 to 1.8 times too high for five of nine films with much La or Zr, and only 0.4 to 0.6 of the four highest measured constants, those of Nb₂O₅, SrTa₂O₆, LaLuO₃ and a bismuth borate.", "electronic_dielectric_constant": 3.88, "static_dielectric_constant": 12.2, "mean_born_charges_e": {"Ga": 2.87, "O": -1.99, "Sn": 3.85, "Zn": 2.14}}, "notes_on_the_results": {"remarks": ["1 of the 6 melts showed Bragg peaks at first, and ended amorphous only when cooled again, faster."]}, "run_times": ["r²SCAN+rVV10 relaxation, perturbation theory with a field and Allen–Feldman sums in our DFT code (97 atoms): 608 s on 16 vCPUs (AMD EPYC)."]}